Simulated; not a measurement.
{"formula": "SrB6", "space_group": "Pm-3m", "property": "surface energy and work function", "of": {"face": "(1 1 0)", "termination": "half a plane of SrB2, with 2 B at 0.88 Å beneath it as cut"}, "method": {"name": "r²SCAN on a slab", "program": "dft", "known_error": "In our r²SCAN tests, work functions were 0.2 eV too low on average and up to 0.7 (37 faces of 16 crystals), and five elements' mean surface energies within 21% of measurement; compounds' are untested."}, "notes": ["The surface stress is rough: in our test on one face of a metal, it went from 0.8 to 1.9 N/m with the mesh and the thickness.", "The cut leaves half of one plane on each side, and a face that ends in a whole plane can have very different values.", "The cut breaks 48.4 Sr–B (3.08 Å) and 24.2 B–B (1.76 Å) bonds per nm², for the two new faces together.", "The slab is bare and stoichiometric. A learned potential (PET-OMat) chose its cut and starting positions, from which r²SCAN relaxed it. A reconstruction may have been missed, and no other thickness was tried."], "caution": "The crystal's structure or ground state is in some doubt; see the notes after the results.", "values": {"surface_energy_J_per_m2": 2.37, "work_function_eV": 3.4, "tensile_surface_stress_averaged_over_directions_N_per_m": -0.9, "outer_atoms_move_out_from_slab_middle_A": {"Sr": -0.22, "B": -0.26}}, "measured": ["Measured on SrB6 (Pm-3m): work function 2.67 eV (thermionic emitter).", "Measured on SrB6 (Pm-3m): work function 2.67 eV (Richardson constant 0.14 A/cm2K2).", "Measured on SrB6 (Pm-3m): work function 2.67 eV (thermionic emission)."], "structure": {"cell": {"a": 4.189}, "sites": [["Sr", "1a", 0, 0, 0], ["B", "6f", 0.2035, 0.5, 0.5]], "relaxed_in": "r²SCAN", "starting_structure": "a measured one from the Crystallography Open Database", "slab": {"atoms": 56, "thickness_A": 11.8, "surface_cell": {"a": 5.92, "b": 8.38, "gamma": 90.0}}}, "ground_state": {"method": "r²SCAN", "program": "dft", "energy_above_hull_meV_per_atom": 0, "magnetic_order": "none"}, "notes_on_the_results": {"notes": ["The slab has a gap of 0.10 eV, at whose middle the Fermi level is taken.", "The remaining notes are on the crystal's structure and ground state.", "The ground state's bands, in r²SCAN, touch or overlap only slightly, and that functional can close a real gap."]}, "run_times": {"this_property": ["The learned potential PET-OMat, first guess at the structure, which DFT may not use (7 atoms): 7 s on 4 vCPUs (AMD EPYC).", "The learned potential PET-OMat, screening and relaxations of candidate slabs, 3 runs (at most 128 atoms): from 44 s (1 face) to 3.4 min (7 faces) on 16 vCPUs, summing to 5.0 min.", "r²SCAN relaxation in a fixed cell, 4 runs (cell with vacuum): from 12 s (35 atoms, 49 k-points, 4 steps) to 41 s (56 atoms, 35 k-points, 7 steps) on 16 vCPUs (AMD EPYC), summing to 92 s.", "r²SCAN single point, 5 runs: from 12 s (35 atoms, 100 k-points, cell with vacuum) to 42 s (56 atoms, 70 k-points, cell with vacuum) on 16 vCPUs (AMD EPYC), summing to 1.9 min.", "r²SCAN single point (7 atoms, 2,704 k-points): 17 s on 4 vCPUs (AMD EPYC).", "r²SCAN single point (7 atoms, 2,700 k-points): 24 s on 4 vCPUs (Intel Xeon 6975P-C).", "r²SCAN single point (14 atoms, 1,600 k-points): 9 s on 16 vCPUs (AMD EPYC).", "r²SCAN single point with band energies, 2 runs (cell with vacuum): 18 s (28 atoms, 169 k-points, bands at 23 k-points) and 48 s (56 atoms, 70 k-points, bands at 22 k-points) on 16 vCPUs (AMD EPYC).", "Together these used 2.6 vCPU-hours.", "These runs were for 4 cuts of its faces together."]}}